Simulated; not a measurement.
{"material": "amorphous SiO₂/largely crystalline HfO₂ with an oxide layer of 75% P and 25% Pa", "family": "dipole layers between amorphous silica and largely crystalline hafnia", "design": {"dopant": "P", "codopant": "Pa", "share": 25}, "added_cations_1e14_per_cm2": {"P": 5.44, "Pa": 1.81}, "method": "Learned potentials made this structure. NEP89 quenched the two films, and PET-MAD relaxed them, and then, with every mass set to 25 u, melted the middle of the stack at 5000 K, held it at 3200 K for 4.5 ps, cooled it to 1400 K in 9 ps and then to 100 K, and relaxed it. r²SCAN at 500 eV (PAW, Γ point, dipole correction) then relaxed it for up to 12 steps, towards 0.12 eV/Å. Atoms tagged 0 stayed where the potentials put them, and those tagged 2 moved as one body. The undoped stacks' and crystalline oxides' values were calculated beforehand in the DFT code, with the same PAW files. A threshold shift is the vacuum step of a blank, which is the same stack with a layer of HfO₂, less this stack's. In trials with P alone, no chain of bonds joined the silica to the hafnia in 3 of 16 cells. The shift of such a cell is that of two separate faces with the oxide between them, and not of a bonded gate stack.", "check_against_measurements": "This method missed its check: for six elements, differences between mean shifts were 0.32 V off, where 0.25 was allowed and predicting no change gives 0.44. That supports a large change's direction, and not its size. The other quantities are unchecked. No measured shift was compared for P. No measured shift was compared for Pa.", "limits": "There is no silicon channel, gate metal or fixed charge, and the layer was put at the interface by hand. The potentials have no explicit long-range electrostatics. PET-MAD's energies favour large dipoles more than r²SCAN's do, so it probably exaggerates differences between layers. The slab's free faces can set its gap. The melt's height is fixed by an assumed volume for each oxide, which the added thickness mostly repeats.", "note": "This is one small glass. Its step scatters from glass to glass by 0.6 to 1.2 V, depending on the layer, so only the mean of many is a prediction. A state's shares are as the DFT code divides it among the atoms, and another division would give other shares.", "zero_of_the_shifts": "The blank only adds HfO₂ to HfO₂, which should shift nothing, yet its vacuum step lies 0.26 ± 0.05 V from that of the stack with no layer, for an unknown cause. So the zero of these shifts is unsure by about that much, and those from the blank were mostly more negative than the measured ones.", "threshold_shift_of_all_cells_V": {"mean": -0.594, "standard_error": 0.094, "cells": 126, "mean_from_the_stack_with_no_layer": -0.326}, "r2SCAN": {"vacuum_step_hafnia_less_silica_eV": -2.321, "slab_gap_eV": 2.378, "highest_filled_state_shares": {"Si": 0.01, "O": 0.94, "Hf": 0.0, "Pa": 0.01, "P": 0.05}, "lowest_empty_state_shares": {"Si": 0.0, "O": 0.08, "Hf": 0.0, "Pa": 0.91, "P": 0.0}, "threshold_shift_V": 0.813, "largest_force_left_eV_per_angstrom": 0.1, "dopants": {"P": {"effective_coordination_number": 3.9, "oxygen_bond_angstrom": 1.538, "share_of_its_oxygens_on_Si": 0.13, "share_of_its_oxygens_on_Hf": 0.48}, "Pa": {"effective_coordination_number": 5.45, "oxygen_bond_angstrom": 2.197, "share_of_its_oxygens_on_Si": 0.33, "share_of_its_oxygens_on_Hf": 0.17}}, "Si_O_Si_bridges": 44, "oxygens_on_one_Si": 8, "O_O_bonds": 0}, "structure_from_the_learned_potentials": {"cell_angstrom": [10.5, 10.5, 30.0], "elements": "Si O O O O O O Si O Si O O Si O Si Si O O O O O O O Si O Si Si Si O Si O O Si O Si O O O Si Si O O O O O O Si Si O O O O O O Si Si O O O O O Si Si O O O O Si O Si O Si O Hf Hf O Hf Hf Hf O O Hf Hf O O Hf Hf O Hf O O O O O O O Hf O Hf Hf O O O Hf O O O O O O Hf O O Hf O O O Hf O O O Hf O O O Hf O Hf O O O O O O O Hf Hf O Hf Hf O O O O O O O O O Pa Pa O O P O P P O O O P O O P O O P O O O O O", "tags": "0001010101010001011001101010100111000001011010011110001100101100101111101222212122212212112121222111122122112211111112222221122111212121122121111111111111111111111111111111", "positions_angstrom": [[4.192, 7.309, 6.231], [10.113, 2.678, 6.907], [5.676, 0.878, 5.109], [5.336, 3.966, 11.921], [7.445, 2.252, 6.615], [2.235, 9.163, 12.622], [2.158, 2.069, 6.386], [5.141, 9.872, 10.825], [2.629, 6.923, 6.004], [1.887, 2.266, 12.543], [1.363, 6.406, 8.332], [3.191, 5.334, 12.083], [7.486, 5.762, 8.566], [6.693, 7.176, 8.452], [5.198, 10.013, 5.928], [7.934, 0.339, 9.684], [8.448, 8.192, 6.365], [7.796, 5.648, 10.15], [0.689, 6.082, 13.407], [10.499, 6.681, 5.964], [5.989, 3.708, 5.241], [3.691, 3.47, 10.058], [9.989, 7.202, 10.221], [3.377, 1.341, 7.181], [8.814, 7.109, 14.714], [1.363, 6.176, 6.704], [8.592, 9.481, 12.24], [5.959, 2.256, 5.992], [5.315, 9.802, 12.421], [1.162, 3.162, 7.067], [6.44, 9.789, 6.95], [8.902, 5.763, 12.402], [1.011, 6.745, 9.889], [8.662, 0.143, 11.1], [8.837, 1.728, 7.212], [5.156, 6.067, 5.872], [8.263, 9.516, 8.768], [6.666, 4.734, 7.612], [5.213, 7.354, 9.069], [1.563, 5.193, 12.326], [4.788, 8.552, 5.325], [5.947, 1.625, 13.237], [4.77, 5.925, 9.907], [4.737, 2.256, 7.092], [6.266, 0.355, 10.068], [1.644, 3.34, 8.623], [6.424, 5.077, 6.018], [6.133, 0.031, 13.613], [7.665, 10.076, 13.42], [3.468, 2.278, 12.911], [1.243, 3.703, 12.852], [8.926, 6.031, 7.882], [8.643, 1.626, 8.82], [3.774, 10.405, 6.598], [4.949, 2.877, 13.071], [8.693, 6.679, 11.082], [4.245, 7.67, 7.829], [7.83, 5.786, 5.517], [5.362, 8.423, 10.208], [1.404, 4.589, 6.381], [3.504, 10.022, 10.643], [9.589, 5.9, 13.869], [8.938, 6.659, 6.372], [8.978, 0.225, 6.6], [9.994, 9.201, 12.998], [2.813, 1.052, 8.679], [1.089, 5.393, 10.781], [2.509, 2.417, 9.62], [1.752, 1.99, 10.961], [4.242, 4.745, 10.938], [8.024, 8.088, 11.583], [8.029, 9.513, 7.157], [6.457, 9.893, 19.121], [9.734, 1.576, 24.464], [4.487, 9.409, 23.363], [0.988, 7.97, 24.887], [6.236, 1.574, 24.465], [1.013, 3.073, 19.549], [9.734, 6.825, 24.463], [4.388, 1.687, 20.245], [2.736, 8.292, 23.071], [7.984, 9.412, 23.366], [2.736, 6.822, 24.46], [7.731, 5.377, 18.68], [0.982, 5.529, 24.83], [0.986, 4.158, 23.361], [9.695, 5.82, 20.682], [7.98, 5.532, 24.836], [2.813, 0.409, 20.821], [1.082, 9.625, 21.2], [7.987, 2.724, 24.89], [9.888, 1.905, 19.198], [6.236, 3.044, 23.075], [4.463, 9.782, 21.269], [7.987, 7.973, 24.891], [4.485, 7.97, 24.889], [7.984, 4.162, 23.364], [9.671, 7.242, 19.149], [5.997, 9.655, 17.055], [6.149, 0.465, 20.739], [7.848, 1.643, 20.605], [2.736, 3.042, 23.069], [4.484, 2.721, 24.889], [7.904, 8.352, 19.522], [7.981, 0.283, 24.839], [9.724, 0.323, 22.879], [0.949, 9.982, 10.542], [4.894, 5.576, 18.635], [0.988, 2.72, 24.888], [2.731, 0.318, 22.878], [2.645, 5.638, 20.81], [7.961, 6.875, 20.97], [5.855, 7.385, 19.848], [4.391, 3.362, 18.916], [0.102, 6.428, 16.624], [4.494, 4.71, 21.153], [4.976, 3.229, 16.979], [0.986, 9.408, 23.362], [9.734, 8.297, 23.075], [6.231, 0.322, 22.879], [0.982, 0.28, 24.832], [4.486, 4.16, 23.362], [2.732, 5.568, 22.877], [8.35, 3.022, 17.269], [4.71, 8.006, 17.666], [6.236, 6.822, 24.463], [6.23, 5.571, 22.877], [6.444, 5.43, 20.506], [2.622, 4.342, 19.24], [5.711, 10.056, 15.108], [4.486, 0.279, 24.834], [1.003, 6.9, 20.817], [6.237, 8.295, 23.075], [6.246, 3.5, 19.571], [9.723, 5.572, 22.878], [8.28, 3.263, 19.266], [9.639, 0.582, 20.738], [9.735, 3.046, 23.075], [2.736, 1.573, 24.462], [0.797, 8.449, 19.492], [4.485, 5.528, 24.833], [7.909, 9.669, 21.241], [8.138, 4.346, 21.175], [1.014, 4.363, 21.245], [1.182, 1.669, 20.945], [2.25, 10.191, 18.925], [1.139, 1.184, 13.468], [9.166, 1.365, 15.461], [2.023, 0.294, 16.409], [0.924, 9.81, 14.354], [8.392, 6.095, 16.577], [7.288, 0.763, 17.081], [6.436, 5.042, 15.999], [2.776, 0.538, 17.672], [10.038, 4.417, 19.216], [5.829, 3.678, 15.783], [8.064, 1.841, 16.299], [3.366, 7.246, 19.704], [1.632, 7.952, 17.743], [4.281, 0.311, 17.569], [0.823, 7.776, 16.454], [9.637, 9.659, 19.36], [7.453, 8.084, 17.437], [4.664, 7.094, 18.86], [9.219, 4.768, 15.002], [6.89, 2.585, 15.434], [2.131, 9.305, 11.07], [10.336, 8.951, 16.243], [2.56, 2.015, 18.258], [1.753, 7.876, 15.231], [4.945, 3.697, 14.524], [2.169, 7.805, 10.456]]}, "structure_after_r2SCAN": {"cell_angstrom": [10.5, 10.5, 30.0], "elements": "Si O O O O O O Si O Si O O Si O Si Si O O O O O O O Si O Si Si Si O Si O O Si O Si O O O Si Si O O O O O O Si Si O O O O O O Si Si O O O O O Si Si O O O O Si O Si O Si O Hf Hf O Hf Hf Hf O O Hf Hf O O Hf Hf O Hf O O O O O O O Hf O Hf Hf O O O Hf O O O O O O Hf O O Hf O O O Hf O O O Hf O O O Hf O Hf O O O O O O O Hf Hf O Hf Hf O O O O O O O O O Pa Pa O O P O P P O O O P O O P O O P O O O O O", "tags": "0001010101010001011001101010100111000001011010011110001100101100101111101222212122212212112121222111122122112211111112222221122111212121122121111111111111111111111111111111", "positions_angstrom": [[4.192, 7.309, 6.231], [10.113, 2.678, 6.907], [5.676, 0.878, 5.109], [5.717, 3.95, 11.603], [7.445, 2.252, 6.615], [2.326, 9.315, 12.457], [2.158, 2.069, 6.386], [5.218, 9.877, 10.754], [2.629, 6.923, 6.004], [2.325, 2.42, 12.551], [1.363, 6.406, 8.332], [3.57, 5.316, 11.996], [7.486, 5.762, 8.566], [6.693, 7.176, 8.452], [5.198, 10.013, 5.928], [7.975, 0.346, 9.664], [8.448, 8.192, 6.365], [7.867, 5.687, 10.157], [1.141, 6.276, 13.18], [10.499, 6.681, 5.964], [5.989, 3.708, 5.241], [3.829, 3.45, 9.932], [10.149, 7.175, 10.207], [3.377, 1.341, 7.181], [9.466, 7.279, 14.509], [1.363, 6.176, 6.704], [8.811, 9.506, 12.194], [5.959, 2.256, 5.992], [5.396, 9.883, 12.347], [1.162, 3.162, 7.067], [6.44, 9.789, 6.95], [9.235, 5.737, 12.316], [1.163, 6.755, 9.873], [8.74, 0.161, 11.06], [8.837, 1.728, 7.212], [5.156, 6.067, 5.872], [8.263, 9.516, 8.768], [6.666, 4.734, 7.612], [5.213, 7.354, 9.069], [1.958, 5.254, 12.215], [4.788, 8.552, 5.325], [6.324, 1.655, 13.057], [4.866, 5.882, 9.76], [4.737, 2.256, 7.092], [6.319, 0.36, 10.011], [1.644, 3.34, 8.623], [6.424, 5.077, 6.018], [6.333, 0.066, 13.463], [7.833, 10.005, 13.372], [3.905, 2.535, 12.877], [1.601, 3.818, 12.86], [8.926, 6.031, 7.882], [8.643, 1.626, 8.82], [3.774, 10.405, 6.598], [5.444, 2.984, 12.876], [8.851, 6.666, 11.039], [4.245, 7.67, 7.829], [7.83, 5.786, 5.517], [5.402, 8.374, 10.256], [1.404, 4.589, 6.381], [3.607, 10.068, 10.51], [10.092, 6.006, 13.659], [8.938, 6.659, 6.372], [8.978, 0.225, 6.6], [10.24, 9.445, 12.95], [2.813, 1.052, 8.679], [1.413, 5.388, 10.7], [2.583, 2.438, 9.58], [2.015, 2.026, 11.023], [4.486, 4.682, 10.776], [8.259, 8.077, 11.613], [8.029, 9.513, 7.157], [7.351, 10.103, 18.731], [10.703, 1.753, 24.046], [5.455, 9.586, 22.945], [1.956, 8.147, 24.469], [7.204, 1.751, 24.046], [1.958, 3.227, 19.149], [10.703, 7.002, 24.045], [5.296, 1.847, 19.85], [3.705, 8.47, 22.652], [8.953, 9.589, 22.948], [3.704, 6.999, 24.042], [8.647, 5.462, 18.364], [1.95, 5.706, 24.412], [1.954, 4.336, 22.943], [10.618, 5.973, 20.242], [8.949, 5.709, 24.418], [3.742, 0.531, 20.403], [2.009, 9.757, 20.785], [8.955, 2.901, 24.472], [10.852, 2.045, 18.817], [7.204, 3.222, 22.657], [5.423, 9.962, 20.859], [8.955, 8.15, 24.473], [5.453, 8.147, 24.471], [8.952, 4.339, 22.946], [10.526, 7.382, 18.677], [6.693, 9.745, 16.72], [7.077, 0.687, 20.339], [8.822, 1.801, 20.221], [3.704, 3.219, 22.651], [5.452, 2.898, 24.471], [8.806, 8.549, 19.155], [8.949, 0.46, 24.421], [10.692, 0.5, 22.461], [1.05, 10.018, 10.324], [5.831, 5.695, 18.275], [1.956, 2.898, 24.47], [3.699, 0.495, 22.46], [3.57, 5.787, 20.403], [8.907, 7.044, 20.576], [6.8, 7.521, 19.463], [5.336, 3.508, 18.546], [1.044, 6.384, 16.214], [5.432, 4.848, 20.758], [5.956, 3.25, 16.632], [1.954, 9.586, 22.944], [10.702, 8.474, 22.657], [7.199, 0.499, 22.461], [1.95, 0.457, 24.414], [5.454, 4.337, 22.944], [3.7, 5.745, 22.459], [9.156, 2.895, 16.936], [5.55, 8.074, 17.3], [7.204, 6.999, 24.045], [7.198, 5.748, 22.459], [7.386, 5.566, 20.144], [3.568, 4.492, 18.846], [5.901, 10.131, 14.947], [5.454, 0.456, 24.416], [1.912, 7.046, 20.34], [7.205, 8.472, 22.657], [7.181, 3.607, 19.227], [10.691, 5.749, 22.46], [9.219, 3.377, 18.872], [10.613, 0.728, 20.334], [10.703, 3.223, 22.657], [3.704, 1.75, 24.044], [1.681, 8.594, 19.026], [5.453, 5.705, 24.415], [8.845, 9.847, 20.841], [9.093, 4.499, 20.787], [1.947, 4.525, 20.836], [2.154, 1.829, 20.554], [3.023, 10.315, 18.535], [1.753, 1.302, 13.538], [9.999, 1.331, 15.057], [2.789, 0.405, 16.063], [1.258, 9.974, 14.256], [9.256, 6.318, 16.383], [7.998, 0.757, 16.436], [7.324, 5.161, 15.74], [3.567, 0.675, 17.301], [10.965, 4.554, 18.792], [6.736, 3.816, 15.43], [8.855, 1.865, 15.832], [4.338, 7.399, 19.401], [2.619, 7.851, 17.41], [5.068, 0.426, 17.318], [1.722, 7.744, 16.162], [10.537, 9.816, 18.961], [8.264, 8.206, 17.12], [5.59, 7.201, 18.517], [9.868, 4.916, 14.846], [7.82, 2.761, 14.95], [2.225, 9.378, 10.905], [11.131, 8.868, 16.244], [3.398, 2.154, 17.86], [2.47, 8.11, 14.885], [5.77, 3.902, 14.229], [2.302, 7.851, 10.393]]}, "run_times": ["melt and quench of 2 cells with the learned potential PET-MAD, 64 runs (172 atoms): 2,131 to 17,304 s each on 4 vCPUs (AMD EPYC, Intel Xeon).", "r²SCAN relaxation, 128 runs (172 atoms): 285 to 2,963 s each on 16 vCPUs (AMD EPYC, Intel Xeon).", "HSE06 single point, 4 runs (172 atoms): 396 to 627 s each on 16 vCPUs (AMD EPYC)."]}